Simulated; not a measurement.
{"material": "amorphous As₁₄Se₅₉Te₂₇", "family": "infrared chalcogenide glasses", "design": {"base": "Se", "second": "As", "second_percent": 14, "third": "Te", "third_percent": 27, "fourth": null, "fourth_percent": 0}, "nominal_atomic_percent": {"As": 14.0, "Se": 59.0, "Te": 27.0}, "method": "A learned potential (a NEP) made 4 melts of about 100 atoms at 1400 K. The DFT code then cooled them on r²SCAN+rVV10's own forces, from 1200 to 300 K at 14 K/ps under 0.3 GPa, at Γ, with large-core PAW datasets, a cutoff of 300 eV, a smearing of 0.15 eV, steps of 10 fs and a loose convergence of the electrons. It then relaxed the atoms and the volume at 0 K, with its usual datasets. The load was chosen to bring six trial glasses near their measured densities when a learned potential cooled them. So fast a quench leaves more disorder than a real glass has, and the composition may really crystallise or unmix. The DFT code calculated the cells in r²SCAN+rVV10 at Γ, without spin. A cell counts as relaxed if no force is over 0.15 eV/Å. A learned potential proposes how the ions follow a strain or a field, and directions in which it slides are pinned. That can leave one cell's modulus a fifth too high. The moduli are Voigt's averages, an upper bound. Neighbours are counted within 0.4 Å of the sum of their covalent radii but not across four-membered rings, and their means are over the atoms. The mean bond length averages each kind of bond's median. The formation energy is from the elements' crystals, in the same build and at the same cutoff but on their own k-meshes, with no correction. The electrons' responses are plain r²SCAN's. ε∞ and the Born charges are by perturbation theory, on a shifted 2×2×2 mesh. The spectrum is the DFT code's, of independent electrons on a 2×2×2 mesh, with the empty bands raised by HSE06's shift. Tauc's line is fitted where α is 100,000 to 400,000 per cm. The index is at 1550 nm, from that spectrum alone. The index leaves out the defects' absorption, below the Tauc gap or under 0.25 eV in r²SCAN. From that cut up to the foot of the range of Tauc's fit, or to 0.2 eV above the cut if that is higher, ε₂ is capped by a curve of Tauc's form, (1 − cut/E)², which is scaled to meet the spectrum there, so that ε₂ falls to zero with no step. That shape is a choice. The index's standard error holds the cut and the cap still. A nearly gapless cell's index can be a fifth from the others'. In plain r²SCAN the mean gap of the cells is 0.95 eV at Γ, but 0.82 eV on the spectrum's mesh, so a gap at Γ can overstate a cell's band gap.", "check_against_measurements": "None of these values has been checked against measurements.", "density_g_per_cm3": {"mean": 4.8, "standard_error": 0.025, "cells": 4}, "youngs_modulus_gpa": null, "refractive_index": {"mean": 3.177, "standard_error": 0.056, "cells": 4}, "static_dielectric_constant": {"mean": 15.497, "standard_error": 1.074, "cells": 4}, "tauc_gap_ev": {"mean": 1.199, "standard_error": 0.057, "cells": 4}, "mean_coordination": {"mean": 2.19, "standard_error": 0.026, "cells": 4}, "mean_bond_length_angstrom": {"mean": 2.502, "standard_error": 0.008, "cells": 4}, "formation_energy_ev_per_atom": {"mean": 0.048, "standard_error": 0.003, "cells": 4}, "reuss_lower_bound_on_youngs_modulus_gpa": null, "neighbours": {"As": {"As": {"number": 0.071, "median_distance_angstrom": 2.467}, "Se": {"number": 2.5, "median_distance_angstrom": 2.429}, "Te": {"number": 0.429, "median_distance_angstrom": 2.647}}, "Se": {"As": {"number": 0.593, "median_distance_angstrom": 2.429}, "Se": {"number": 0.788, "median_distance_angstrom": 2.362}, "Te": {"number": 0.619, "median_distance_angstrom": 2.575}}, "Te": {"As": {"number": 0.222, "median_distance_angstrom": 2.647}, "Se": {"number": 1.352, "median_distance_angstrom": 2.575}, "Te": {"number": 0.611, "median_distance_angstrom": 2.783}}}, "spectrum": {"note": "Near and below the gap it includes the defect states that so fast a quench leaves. There one cell's transition can dominate, and so coarse a mesh can exaggerate it.", "photon_energy_ev": [0.2, 0.7, 1.2, 1.7, 2.2, 2.7, 3.2, 3.7, 4.2], "epsilon_2": [0.0, 0.0, 0.328, 3.33, 7.996, 10.732, 11.79, 11.027, 9.545]}, "each_cells_hse06_gap_between_levels_at_gamma_ev": [1.443, 1.318, 1.404, 1.31], "hse06_shift_of_the_spectrum_ev": 0.448, "each_cells_refractive_index": [3.095, 3.223, 3.31, 3.072], "notes_on_the_results": {"why_null": "Values of youngs_modulus_gpa and reuss_lower_bound_on_youngs_modulus_gpa that aren't known to be sound are left out.", "remarks": ["HSE06's highest filled and lowest empty levels at Γ may be a defect's.", "HSE06's shift is how much further apart it puts the six levels on each side of the gap, on average, than r²SCAN does.", "Tauc's line is fitted to the cells' mean r²SCAN spectrum of independent electrons, raised by HSE06's shift, where α is 100,000 to 400,000 cm⁻¹.", "The cells that have a spectrum have a mean density of 4.800 g/cm³.", "The index depends on the place and the shape of its cut. With a linear ramp from 0.2 eV below the cut to 0.2 eV above it, in place of the cap, it would be 3.223."]}, "run_times": ["melt and quench on a learned NEP in LAMMPS, and an anneal on PET-MAD-S 1.6, of which only 4 hot melts are used here, 6 runs (100 atoms): 1,112 to 1,194 s each on 4 vCPUs (AMD EPYC).", "r²SCAN+rVV10 dynamics in the DFT code, for one of a quench's four stages, 16 runs (100 atoms): 191 to 262 s each on one H100.", "r²SCAN+rVV10 relaxation, 4 runs (100 atoms): 263 to 626 s each on 8 vCPUs (Intel Xeon).", "r²SCAN optical spectrum and HSE06 levels in the DFT code, 4 runs (100 atoms): 149 to 152 s each on 16 vCPUs (AMD EPYC).", "r²SCAN+rVV10 elastic constants in the DFT code, with the ions' moves proposed by the learned potential PET-MAD-S 1.6, 4 runs (100 atoms): 198 to 487 s each on 16 vCPUs (AMD EPYC, Intel Xeon).", "r²SCAN response to a field in the DFT code, 4 runs (100 atoms): 21 to 40 s each on one H100.", "r²SCAN+rVV10 force constants in the DFT code, along moves proposed by the learned potential PET-MAD-S 1.6, 4 runs (100 atoms): 133 to 285 s each on 16 vCPUs (AMD EPYC)."]}